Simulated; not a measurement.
{"series": "Cu in the voids of amorphous W–N", "what_changes": "the share of N", "about": "These values are gathered from the members' own records, and the series may have further members that aren't given here. A pair of members is compared in the methods that have both. The methods disagree on it if two put it in opposite orders, each by more than any stated margin, and it's otherwise too close to tell if one is within that margin. Signs are counted likewise. A percentage is null where the mean size is within the margin. Agreement between methods doesn't show that they're right.", "quantities": [{"quantity": "the mean solution energy of an extra atom that was put into a void, against its element, in eV", "methods_and_checks": ["Plane-wave PAW DFT, on paths that a learned potential proposed, in cells of 100 to 120 atoms that learned potentials quenched. The other methods are single points on them, and PBEsol's and RPBE's are scaled to their own volumes. This missed its check. It rests on three loose measurements of Cu's activation energy, with a mark of 25% on average. The last probably includes the energy of solution, and our mean top over the element is 58% under it. We found no value that we could use for amorphous Ta–N, Ta–Si–N, Ti–Si–N, W–N or a carbide. In 32 scored cases in metallic glasses the same barrier was on average 53% off, and too low in all. So these single hops' barriers and rates shouldn't be taken for those of long-range diffusion. No solution energy was checked. Sites differ, so in nitrides and carbides a case's mean solution energy has a standard error of about 0.24 eV (34% of its typical size), and its mean barrier one of 0.23 eV (18%). In other hosts those are 0.16 eV (26%) and 0.18 eV (16%)."], "members": [{"member": "amorphous W₄N", "note": "Its record has doubts on 1 of 6 places.", "PBEsol": 1.16, "RPBE": 1.32}, {"member": "amorphous W₂N", "note": "Its record has doubts on 2 of 6 places.", "PBEsol": 0.46, "RPBE": 0.77}, {"member": "amorphous WN", "note": "Its record has doubts on 1 of 6 places.", "PBEsol": 0.65, "RPBE": 1.09}]}, {"quantity": "the mean barrier of the lowest single hop that was found from where it came to rest, in eV", "methods_and_checks": ["Plane-wave PAW DFT, on paths that a learned potential proposed, in cells of 100 to 120 atoms that learned potentials quenched. The other methods are single points on them, and PBEsol's and RPBE's are scaled to their own volumes. This missed its check. It rests on three loose measurements of Cu's activation energy, with a mark of 25% on average. The last probably includes the energy of solution, and our mean top over the element is 58% under it. We found no value that we could use for amorphous Ta–N, Ta–Si–N, Ti–Si–N, W–N or a carbide. In 32 scored cases in metallic glasses the same barrier was on average 53% off, and too low in all. So these single hops' barriers and rates shouldn't be taken for those of long-range diffusion. No solution energy was checked. Sites differ, so in nitrides and carbides a case's mean solution energy has a standard error of about 0.24 eV (34% of its typical size), and its mean barrier one of 0.23 eV (18%). In other hosts those are 0.16 eV (26%) and 0.18 eV (16%)."], "members": [{"member": "amorphous W₄N", "note": "Its record has doubts on 1 of 6 places.", "RPBE": 1.43}, {"member": "amorphous W₂N", "note": "Its record has doubts on 2 of 6 places.", "r²SCAN": 1.11, "PBEsol": 1.11, "RPBE": 0.98}, {"member": "amorphous WN", "note": "Its record has doubts on 1 of 6 places.", "PBEsol": 0.98, "RPBE": 0.88}]}, {"quantity": "the mean energy at that hop's top, against the guest's element, in eV", "methods_and_checks": ["Plane-wave PAW DFT, on paths that a learned potential proposed, in cells of 100 to 120 atoms that learned potentials quenched. The other methods are single points on them, and PBEsol's and RPBE's are scaled to their own volumes. This missed its check. It rests on three loose measurements of Cu's activation energy, with a mark of 25% on average. The last probably includes the energy of solution, and our mean top over the element is 58% under it. We found no value that we could use for amorphous Ta–N, Ta–Si–N, Ti–Si–N, W–N or a carbide. In 32 scored cases in metallic glasses the same barrier was on average 53% off, and too low in all. So these single hops' barriers and rates shouldn't be taken for those of long-range diffusion. No solution energy was checked. Sites differ, so in nitrides and carbides a case's mean solution energy has a standard error of about 0.24 eV (34% of its typical size), and its mean barrier one of 0.23 eV (18%). In other hosts those are 0.16 eV (26%) and 0.18 eV (16%)."], "members": [{"member": "amorphous W₄N", "note": "Its record has doubts on 1 of 6 places.", "r²SCAN": 2.89, "PBEsol": 2.75, "RPBE": 2.75}, {"member": "amorphous W₂N", "note": "Its record has doubts on 2 of 6 places.", "r²SCAN": 1.78, "PBEsol": 1.57, "RPBE": 1.76}, {"member": "amorphous WN", "note": "Its record has doubts on 1 of 6 places.", "r²SCAN": 1.8, "PBEsol": 1.63, "RPBE": 1.97}], "agreement": {"margin": 0.05, "all methods": {"on_each_member's_sign": {"agree": 3, "disagree": 0}, "on_each_pair's_order": {"agree": 2, "disagree": 0, "too_close_to_tell": 1}}, "PBEsol against r²SCAN": {"on_each_member's_sign": {"agree": 3, "disagree": 0}, "on_each_pair's_order": {"agree": 2, "disagree": 0, "too_close_to_tell": 1}, "mean_difference": -0.173, "mean_absolute_difference_as_percent_of_the_mean_size": 8.0, "mean_absolute_difference_in_changes_between_members_as_percent_of_their_mean_size": 6.3}, "RPBE against r²SCAN": {"on_each_member's_sign": {"agree": 3, "disagree": 0}, "on_each_pair's_order": {"agree": 2, "disagree": 0, "too_close_to_tell": 1}, "mean_difference": 0.00333, "mean_absolute_difference_as_percent_of_the_mean_size": 5.1, "mean_absolute_difference_in_changes_between_members_as_percent_of_their_mean_size": 27.9}}}]}